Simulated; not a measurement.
{"formula": "RbLi4Ag3Cl12", "space_group": "Im-3", "property": "electric field gradients and quadrupole couplings", "method": {"name": "r²SCAN", "program": "dft", "known_error": "In our tests on 74 crystals, none a known magnet or with a U, 83 quadrupole couplings lay typically 10% from the measured ones, but small ones can be far off, and in four salts with nearly degenerate d orbitals Fe's Mössbauer splittings were mostly 1.6 to 3 times too large."}, "notes": ["The gradients are for atoms at rest. Vzz is the tensor's principal value of largest size. A coupling is the size of eQVzz/h, for the isotope's tabulated quadrupole moment Q (Stone, IAEA, INDC(NDS)-0833, 2021).", "The gradients are those of the magnetic state, whose order, uneven filling of the orbitals or slight distortion can give a site a gradient or an asymmetry that the structure's symmetry forbids. Where it makes a site's atoms differ, the largest is given. An NQR line leaves out the hyperfine field of that order, which would split it.", "The remaining notes are on the crystal's structure and ground state.", "Without a U, r²SCAN can turn an insulating oxide or halide with moments into a metal.", "r²SCAN can give a metal moments that are too large, or that the real one lacks, and can choose the wrong order."], "caution": "Some of these results are doubtful; see the notes after them.", "values": {"sites": {"Rb": {"Vzz_1e21_V_per_m2": 0.0}, "Li": {"Vzz_1e21_V_per_m2": 0.02}, "Ag": {"Vzz_1e21_V_per_m2": -2.3, "asymmetry": 0.52}, "Cl": {"Vzz_1e21_V_per_m2": 17.2, "asymmetry": 0.35, "Vzz_axis": "along ⟨110⟩ (towards a neighbouring Ag)", "isotope": "35Cl", "quadrupole_coupling_size_MHz": 34.0, "highest_NQR_line_MHz": 17.4}}}, "structure": {"cell": {"a": 9.529}, "sites": [["Rb", "2a", 0, 0, 0], ["Li", "8c", 0.25, 0.25, 0.25], ["Ag", "6b", 0, 0.5, 0.5], ["Cl", "24g", 0, 0.1756, 0.317]], "relaxed_in": "r²SCAN", "starting_structure": "a calculated one from the Alexandria database"}, "ground_state": {"method": "r²SCAN", "program": "dft", "energy_above_hull_meV_per_atom": 24, "magnetic_order": "ferromagnetic", "kind_of_order_is_decided_in_this_method": false}, "notes_on_the_results": {"notes": ["By Löwdin's projections, Cl's p orbital along the axis of Vzz holds 1.67 electrons, and the two across it 1.95 each on average. These counts move charge from anions to cations, so they compare only between sites with like neighbours, and to about 0.03 electron. In our tests such counts followed large changes of a gradient, but not always those of about 10%.", "At Li and Ag, a coarser mesh of k-points may change the gradient by up to a quarter, or by 0.04 × 10²¹ V/m² where it is small.", "At Li the asymmetry comes out as 0.00, and 7Li's coupling and highest NQR line as 0.018 and 0.009 MHz. Only Vzz is given as a value, and it shows only that the gradient is near zero, since in a metal so small a one may be mostly the k-mesh's noise.", "The remaining notes are on the crystal's structure and ground state.", "The magnetic order is undecided, since the lowest states are too close to rank with confidence.", "The ground state's Fermi level lies less than 0.1 eV above a gap of about 0.9 eV, with 2 electrons between them for every 20 atoms, and less than 0.1 eV below a gap of about 0.4 eV, with 1 hole between them for every 20 atoms."]}, "run_times": {"this_property": ["r²SCAN single point with electric field gradients, 2 runs (20 atoms, spin-polarised): 26 s (6×6×6 k-mesh) and 44 s (8×8×8 k-mesh) on 16 vCPUs (Intel Xeon).", "r²SCAN single point (20 atoms, 6×6×6 k-mesh, spin-polarised): 12 s on 16 vCPUs (AMD EPYC).", "Together these used 22 vCPU-minutes."]}}